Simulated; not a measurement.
{"formula": "Y2MnIr3Ge4", "space_group": "P-4m2", "property": "plasma frequency and Fermi velocity", "method": {"name": "r²SCAN", "program": "The DFT code and BoltzTraP2 26.3.1", "known_error": "In our tests on 28 metals, its plasma frequencies missed the measured ones by 13% in the median and were mostly too high, most of all in the magnets Fe and FeSn, at 1.7 and 2.6 times the measured."}, "notes": ["BoltzTraP2 interpolated the bands from 1839 irreducible k-points. The sums over the Fermi surface are at 300 K, without spin–orbit coupling, averaged over magnetic domains. The plasma frequency is Drude's, unscreened. All electrons are taken to have one mean free path λ, which isn't calculated. Correlations that make electrons heavier are left out.", "These are the figures of the magnetic order that is given, and can change much with that order.", "The remaining notes are on the crystal's structure and ground state.", "r²SCAN can give a metal moments that are too large, or that the real one lacks, and can choose the wrong order."], "structure": {"cell": {"a": 4.137, "c": 10.442}, "sites": [["Y", "2g", 0, 0.5, 0.2542], ["Mn", "1a", 0, 0, 0], ["Ir", "1b", 0.5, 0.5, 0], ["Ir", "2g", 0, 0.5, 0.6277], ["Ge", "1c", 0.5, 0.5, 0.5], ["Ge", "1d", 0, 0, 0.5], ["Ge", "2g", 0, 0.5, 0.8601]], "relaxed_in": "r²SCAN", "starting_structure": "a calculated one from the Alexandria database"}, "values": {"plasma_frequency_eV": 3.06, "rms_fermi_velocity_1e5_m_per_s": 3.46, "resistivity_times_mean_free_path_1e-16_ohm_m2": 20.2, "lowest_plasma_frequency_eV": 1.78, "highest_plasma_frequency_eV": 3.54, "resistivity_times_mean_free_path_along_best_axis_1e-16_ohm_m2": 15.7, "resistivity_times_mean_free_path_along_worst_axis_1e-16_ohm_m2": 47.7}, "ground_state": {"method": "r²SCAN", "program": "dft", "energy_above_hull_meV_per_atom": 43, "magnetic_order": "antiferromagnetic"}, "notes_on_the_results": {"notes": ["The plasma frequency is 3.54 eV in the ab plane and 1.78 along c, with a root mean square of 3.06. On their own k-mesh, these sums have 0.54 states per eV and atom at the Fermi level.", "The resistivity times λ is 15.7 × 10⁻¹⁶ Ω m² in the ab plane and 47.7 along c, with a harmonic mean of 20.2."]}, "run_times": {"this_property": ["r²SCAN single point with band energies, 14 runs (20 atoms, 240 k-points, spin-polarised): from 66 s (bands at 117 k-points) to 5.2 min (bands at 320 k-points) on 16 vCPUs (AMD EPYC), summing to 44 min.", "BoltzTraP2, band interpolation and Boltzmann transport, 5 runs (20 atoms, 22 bands): from 4 s (46 irreducible k-points) to 22 s (1,839 irreducible k-points) on 4 vCPUs, summing to 42 s.", "Together these used 12 vCPU-hours."]}}